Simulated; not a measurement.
{"material": "amorphous SiO₂/largely crystalline HfO₂ with an oxide layer of 75% Ta and 25% Mg", "family": "dipole layers between amorphous silica and largely crystalline hafnia", "design": {"dopant": "Mg", "codopant": "Ta", "share": 75}, "added_cations_1e14_per_cm2": {"Mg": 1.81, "Ta": 5.44}, "method": "Learned potentials made this structure. NEP89 quenched the two films, and PET-MAD relaxed them, and then, with every mass set to 25 u, melted the middle of the stack at 5000 K, held it at 3200 K for 4.5 ps, cooled it to 1400 K in 9 ps and then to 100 K, and relaxed it. r²SCAN at 500 eV (PAW, Γ point, dipole correction) then relaxed it for up to 12 steps, towards 0.12 eV/Å. Atoms tagged 0 stayed where the potentials put them, and those tagged 2 moved as one body. The undoped stacks' and crystalline oxides' values were calculated beforehand in the DFT code, with the same PAW files. A threshold shift is the vacuum step of a blank, which is the same stack with a layer of HfO₂, less this stack's.", "check_against_measurements": "This method missed its check: for six elements, differences between mean shifts were 0.32 V off, where 0.25 was allowed and predicting no change gives 0.44. That supports a large change's direction, and not its size. The other quantities are unchecked.", "limits": "There is no silicon channel, gate metal or fixed charge, and the layer was put at the interface by hand. The potentials have no explicit long-range electrostatics. PET-MAD's energies favour large dipoles more than r²SCAN's do, so it probably exaggerates differences between layers. The slab's free faces can set its gap. The melt's height is fixed by an assumed volume for each oxide, which the added thickness mostly repeats.", "note": "This is one small glass. Its step scatters from glass to glass by 0.6 to 1.2 V, depending on the layer, so only the mean of many is a prediction. A state's shares are as the DFT code divides it among the atoms, and another division would give other shares.", "zero_of_the_shifts": "The blank only adds HfO₂ to HfO₂, which should shift nothing, yet its vacuum step lies 0.26 ± 0.05 V from that of the stack with no layer, for an unknown cause. So the zero of these shifts is unsure by about that much, and those from the blank were mostly more negative than the measured ones. This layer's mean shift is negative from the blank and positive from the stack with no layer, so the calculation doesn't show which way it moves a threshold.", "threshold_shift_of_all_cells_V": {"mean": -0.148, "standard_error": 0.067, "cells": 127, "mean_from_the_stack_with_no_layer": 0.116}, "r2SCAN": {"vacuum_step_hafnia_less_silica_eV": -1.393, "slab_gap_eV": 3.731, "highest_filled_state_shares": {"Si": 0.04, "O": 0.94, "Hf": 0.01, "Ta": 0.0, "Mg": 0.01}, "lowest_empty_state_shares": {"Si": 0.0, "O": 0.38, "Hf": 0.13, "Ta": 0.49, "Mg": 0.0}, "threshold_shift_V": 0.145, "largest_force_left_eV_per_angstrom": 0.058, "dopants": {"Mg": {"effective_coordination_number": 4.25, "oxygen_bond_angstrom": 2.021, "share_of_its_oxygens_on_Si": 0.44, "share_of_its_oxygens_on_Hf": 0.33}, "Ta": {"effective_coordination_number": 5.15, "oxygen_bond_angstrom": 1.948, "share_of_its_oxygens_on_Si": 0.07, "share_of_its_oxygens_on_Hf": 0.82}}, "Si_O_Si_bridges": 45, "oxygens_on_one_Si": 6, "O_O_bonds": 0}, "structure_from_the_learned_potentials": {"cell_angstrom": [10.5, 10.5, 29.0], "elements": "Si O O O O O O Si O Si O O Si O Si Si O O O O O O O Si O Si Si Si O Si O O Si O Si O O O Si Si O O O O O O Si Si O O O O O O Si Si O O O O O Si Si O O O O Si O Si O Si Hf O O Hf O O Hf Hf Hf O O Hf O O Hf O O O O O O Hf Hf O O Hf O O O O O O O O Hf O O Hf O O Hf Hf O O Hf O O O O O O Hf O Hf O O O Hf O O O Hf Hf Hf Hf O O O O O Hf Hf O Ta O Ta Ta O O Ta O O Mg O O O O Ta O O O O Ta O O O Mg", "tags": "1110101010101110100110010101011000111110100101100001110011010011010000012111122211122211212122121112111211122212212212112221211112122121212122221111111111111111111111111", "positions_angstrom": [[3.172, 4.178, 12.725], [3.097, 8.168, 11.624], [8.409, 2.259, 15.566], [4.388, 4.452, 5.93], [1.249, 6.462, 11.003], [7.135, 4.186, 5.863], [1.69, 1.406, 11.383], [8.097, 5.47, 6.239], [7.868, 3.532, 12.818], [2.338, 1.19, 5.675], [6.281, 1.216, 9.69], [5.652, 2.505, 7.308], [5.814, 7.598, 9.469], [7.207, 6.772, 9.553], [8.74, 3.96, 11.536], [0.326, 8.301, 8.3], [8.745, 7.745, 16.031], [5.387, 7.601, 7.908], [7.51, 8.94, 6.841], [8.428, 9.214, 11.484], [0.881, 10.053, 18.097], [2.685, 3.723, 7.643], [7.8, 0.941, 7.432], [0.323, 1.78, 10.528], [9.202, 10.196, 5.286], [5.745, 0.076, 10.713], [0.176, 9.542, 5.617], [0.689, 5.634, 12.286], [9.549, 5.746, 5.538], [3.246, 1.699, 11.018], [9.773, 2.77, 11.193], [5.148, 8.707, 5.646], [6.307, 1.23, 8.079], [0.181, 9.492, 7.232], [1.695, 8.003, 10.831], [3.832, 5.66, 12.533], [9.614, 8.431, 9.353], [4.788, 6.742, 10.369], [7.362, 5.256, 8.983], [5.132, 10.328, 5.902], [9.665, 5.245, 11.941], [1.743, 5.409, 5.702], [5.978, 4.854, 8.144], [1.59, 4.287, 12.384], [0.517, 6.892, 7.509], [3.422, 1.905, 9.418], [4.334, 7.072, 11.896], [0.481, 6.482, 5.935], [0.49, 7.967, 5.15], [2.345, 2.781, 5.217], [3.814, 0.568, 5.357], [5.874, 9.128, 10.031], [1.684, 8.411, 9.247], [10.052, 0.412, 10.146], [2.765, 4.144, 6.072], [6.256, 7.944, 6.577], [7.818, 4.3, 10.213], [3.853, 0.821, 14.21], [8.501, 5.274, 7.814], [4.202, 0.366, 11.272], [6.557, 0.323, 5.24], [7.849, 10.387, 6.17], [7.942, 10.189, 12.693], [0.568, 8.938, 11.541], [1.267, 0.123, 5.045], [0.888, 2.523, 9.2], [5.297, 0.058, 7.528], [2.272, 2.344, 8.388], [1.971, 1.234, 7.258], [5.749, 4.013, 6.754], [7.004, 6.656, 5.959], [9.782, 9.402, 10.653], [9.71, 2.233, 23.52], [3.496, 5.926, 19.479], [7.046, 4.069, 20.252], [0.373, 5.677, 19.734], [8.998, 5.965, 19.121], [3.312, 3.982, 23.946], [1.87, 7.48, 22.425], [4.461, 5.73, 23.512], [5.022, 5.738, 16.558], [6.681, 0.42, 20.355], [5.882, 4.156, 15.319], [9.708, 5.732, 23.528], [5.71, 5.731, 21.928], [5.752, 0.48, 23.894], [2.873, 3.978, 18.716], [1.501, 3.984, 20.373], [8.561, 7.483, 23.955], [3.946, 3.936, 17.007], [8.564, 0.489, 23.954], [1.757, 0.381, 20.283], [8.562, 3.981, 23.95], [4.459, 9.227, 23.518], [0.091, 9.498, 19.898], [0.46, 9.225, 21.943], [8.011, 5.927, 14.014], [7.758, 3.989, 14.752], [4.525, 3.733, 19.851], [0.503, 3.984, 23.893], [6.549, 7.528, 20.245], [3.217, 1.28, 16.655], [3.201, 6.593, 16.278], [2.988, 9.229, 22.131], [9.322, 8.61, 18.666], [0.96, 7.549, 17.041], [1.788, 7.526, 15.089], [8.239, 2.233, 22.131], [0.504, 0.482, 23.893], [7.125, 7.482, 22.421], [5.35, 7.906, 12.797], [3.312, 7.48, 23.945], [9.711, 9.231, 23.53], [4.365, 2.555, 15.483], [8.238, 9.234, 22.144], [2.984, 5.73, 22.129], [0.384, 2.117, 19.88], [0.467, 2.231, 21.937], [4.475, 1.085, 19.007], [9.046, 10.499, 16.427], [0.458, 5.735, 21.941], [2.991, 2.229, 22.136], [5.753, 3.987, 23.893], [5.922, 2.263, 19.83], [3.313, 0.478, 23.949], [5.485, 5.786, 19.778], [3.695, 9.146, 19.308], [0.689, 9.278, 15.29], [1.496, 5.37, 18.168], [7.126, 0.483, 22.426], [1.278, 7.53, 19.988], [8.237, 5.733, 22.14], [5.752, 7.477, 23.889], [5.774, 9.268, 19.51], [7.123, 3.983, 22.421], [2.84, 7.45, 18.222], [4.459, 2.23, 23.525], [9.744, 3.536, 19.094], [5.713, 2.237, 21.942], [8.531, 4.673, 16.594], [0.502, 7.482, 23.903], [5.713, 9.226, 21.936], [1.874, 3.98, 22.42], [1.876, 0.479, 22.422], [9.579, 0.664, 20.029], [10.022, 8.86, 16.94], [7.518, 9.25, 13.956], [8.191, 4.449, 18.378], [7.413, 1.007, 16.869], [6.334, 5.108, 18.05], [4.979, 7.214, 18.112], [2.847, 0.289, 18.394], [2.98, 9.403, 16.963], [3.398, 3.708, 14.23], [4.428, 9.658, 13.131], [1.905, 2.162, 18.536], [9.036, 0.711, 13.104], [5.892, 7.169, 15.505], [3.802, 3.019, 11.757], [2.44, 0.064, 15.266], [6.663, 10.032, 17.842], [0.891, 6.471, 13.678], [5.971, 1.332, 15.792], [6.466, 0.205, 12.159], [7.469, 7.523, 14.689], [2.972, 8.884, 14.267], [1.167, 1.295, 14.874], [7.29, 2.387, 18.214], [9.788, 1.037, 14.794]]}, "structure_after_r2SCAN": {"cell_angstrom": [10.5, 10.5, 29.0], "elements": "Si O O O O O O Si O Si O O Si O Si Si O O O O O O O Si O Si Si Si O Si O O Si O Si O O O Si Si O O O O O O Si Si O O O O O O Si Si O O O O O Si Si O O O O Si O Si O Si Hf O O Hf O O Hf Hf Hf O O Hf O O Hf O O O O O O Hf Hf O O Hf O O O O O O O O Hf O O Hf O O Hf Hf O O Hf O O O O O O Hf O Hf O O O Hf O O O Hf Hf Hf Hf O O O O O Hf Hf O Ta O Ta Ta O O Ta O O Mg O O O O Ta O O O O Ta O O O Mg", "tags": "1110101010101110100110010101011000111110100101100001110011010011010000012111122211122211212122121112111211122212212212112221211112122121212122221111111111111111111111111", "positions_angstrom": [[2.947, 4.131, 12.684], [2.999, 8.111, 11.645], [7.775, 2.103, 15.534], [4.388, 4.452, 5.93], [1.06, 6.489, 10.944], [7.135, 4.186, 5.863], [1.603, 1.366, 11.354], [8.097, 5.47, 6.239], [7.698, 3.427, 12.791], [2.338, 1.19, 5.675], [6.212, 1.193, 9.683], [5.652, 2.505, 7.308], [5.782, 7.579, 9.481], [7.168, 6.743, 9.584], [8.578, 3.859, 11.52], [0.326, 8.301, 8.3], [8.084, 7.63, 15.835], [5.387, 7.601, 7.908], [7.51, 8.94, 6.841], [8.344, 9.191, 11.444], [0.26, 9.868, 18.08], [2.685, 3.723, 7.643], [7.8, 0.941, 7.432], [0.248, 1.769, 10.487], [9.202, 10.196, 5.286], [5.669, 0.069, 10.721], [0.176, 9.542, 5.617], [0.475, 5.584, 12.163], [9.549, 5.746, 5.538], [3.16, 1.669, 11.026], [9.665, 2.72, 11.156], [5.148, 8.707, 5.646], [6.307, 1.23, 8.079], [0.181, 9.492, 7.232], [1.584, 8.002, 10.827], [3.701, 5.581, 12.522], [9.601, 8.411, 9.341], [4.753, 6.727, 10.404], [7.35, 5.237, 8.98], [5.132, 10.328, 5.902], [9.452, 5.194, 11.863], [1.743, 5.409, 5.702], [5.978, 4.854, 8.144], [1.43, 4.272, 12.15], [0.517, 6.892, 7.509], [3.399, 1.906, 9.44], [4.212, 6.982, 11.903], [0.481, 6.482, 5.935], [0.49, 7.967, 5.15], [2.345, 2.781, 5.217], [3.814, 0.568, 5.357], [5.787, 9.097, 10.078], [1.674, 8.429, 9.256], [9.98, 0.402, 10.087], [2.765, 4.144, 6.072], [6.256, 7.944, 6.577], [7.698, 4.205, 10.173], [3.222, 0.747, 14.147], [8.501, 5.274, 7.814], [4.103, 0.325, 11.285], [6.557, 0.323, 5.24], [7.849, 10.387, 6.17], [7.825, 10.134, 12.68], [0.503, 8.979, 11.533], [1.267, 0.123, 5.045], [0.869, 2.522, 9.186], [5.297, 0.058, 7.528], [2.272, 2.344, 8.388], [1.971, 1.234, 7.258], [5.749, 4.013, 6.754], [7.004, 6.656, 5.959], [9.702, 9.409, 10.633], [8.953, 2.094, 23.491], [2.813, 5.755, 19.51], [6.349, 3.916, 20.217], [-0.303, 5.538, 19.714], [8.318, 5.754, 19.125], [2.556, 3.843, 23.917], [1.113, 7.342, 22.396], [3.704, 5.591, 23.484], [4.421, 5.586, 16.469], [6.05, 0.287, 20.346], [5.354, 3.939, 15.268], [8.952, 5.593, 23.499], [4.953, 5.592, 21.899], [4.995, 0.341, 23.865], [2.199, 3.823, 18.651], [0.79, 3.829, 20.321], [7.804, 7.345, 23.926], [3.314, 3.789, 16.958], [7.807, 0.35, 23.925], [1.057, 0.227, 20.264], [7.805, 3.842, 23.921], [3.702, 9.089, 23.489], [-0.598, 9.325, 19.83], [-0.297, 9.087, 21.914], [7.354, 5.819, 13.894], [7.248, 3.858, 14.71], [3.845, 3.548, 19.752], [-0.254, 3.845, 23.864], [5.8, 7.409, 20.208], [2.743, 1.073, 16.691], [2.582, 6.427, 16.208], [2.231, 9.09, 22.102], [8.686, 8.392, 18.567], [0.306, 7.381, 16.952], [1.254, 7.446, 15.067], [7.483, 2.095, 22.102], [-0.253, 0.344, 23.864], [6.369, 7.344, 22.392], [5.159, 7.83, 12.91], [2.555, 7.342, 23.916], [8.954, 9.093, 23.501], [3.802, 2.416, 15.457], [7.482, 9.096, 22.115], [2.227, 5.592, 22.1], [-0.28, 1.945, 19.83], [-0.29, 2.092, 21.908], [3.818, 0.793, 19.14], [8.438, 10.368, 16.47], [-0.299, 5.596, 21.912], [2.234, 2.091, 22.107], [4.996, 3.848, 23.864], [5.246, 2.102, 19.805], [2.556, 0.34, 23.92], [4.81, 5.635, 19.722], [2.982, 8.916, 19.26], [0.118, 9.198, 15.259], [0.85, 5.267, 18.149], [6.37, 0.345, 22.397], [0.578, 7.366, 19.994], [7.481, 5.595, 22.111], [4.995, 7.338, 23.86], [5.052, 9.199, 19.521], [6.366, 3.845, 22.392], [2.166, 7.219, 18.182], [3.702, 2.092, 23.496], [9.055, 3.285, 18.952], [4.956, 2.098, 21.914], [7.943, 4.546, 16.537], [-0.254, 7.344, 23.874], [4.956, 9.088, 21.907], [1.118, 3.841, 22.391], [1.119, 0.341, 22.393], [8.908, 0.495, 19.952], [9.331, 8.638, 16.824], [7.281, 9.183, 13.874], [7.53, 4.265, 18.309], [6.766, 0.834, 16.834], [5.693, 4.949, 17.987], [4.267, 6.959, 18.042], [2.178, 0.082, 18.372], [2.328, 9.226, 16.9], [2.933, 3.678, 14.205], [3.814, 9.579, 13.06], [1.283, 1.99, 18.502], [8.937, 0.624, 13.124], [5.315, 7.053, 15.496], [3.698, 2.969, 11.812], [1.858, -0.045, 15.276], [5.984, 9.902, 17.844], [0.604, 6.351, 13.584], [5.36, 1.114, 15.702], [6.426, 0.272, 12.11], [6.75, 7.436, 14.429], [2.441, 8.787, 14.232], [0.64, 1.285, 15.118], [6.564, 2.239, 18.143], [9.281, 0.947, 14.938]]}, "run_times": ["melt and quench of 2 cells with the learned potential PET-MAD, 64 runs (169 atoms): 2,224 to 4,476 s each on 4 vCPUs (AMD EPYC, Intel Xeon).", "r²SCAN relaxation, 128 runs (169 atoms): 119 to 1,225 s each on 16 vCPUs (AMD EPYC, Intel Xeon).", "HSE06 single point, 4 runs (169 atoms): 440 to 830 s each on 16 vCPUs (AMD EPYC, Intel Xeon)."]}